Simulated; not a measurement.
{"formula": "Bi2Mo3O12", "space_group": "Pccn", "property": "relaxed structure and ground state", "method": {"name": "revPBE", "program": "dft", "in_general": "The crystal is relaxed with density functional theory in a plane-wave PAW code, using revPBE, a GGA functional, with spin. DFT starts from a learned potential's guess (PET-MAD or PET-OMat) where that lies near the starting structure, and from the starting structure too where the guess goes far. A few collinear magnetic orders are tried wherever a moment survives, and the relaxation keeps the starting symmetry unless such an order lowers it. All this is at 0 K, for perfectly ordered crystals, without zero-point energy, spin–orbit coupling, a Hubbard U or long-range dispersion forces.", "caveats": ["Spin–orbit coupling, which is left out, may narrow this gap. In our tests on 266 insulators with bismuth, pooled over methods from PBE and r²SCAN to hybrids and G₀W₀, it took 0.45 eV off the gap in the median, and up to 1.7."]}, "structure": {"cell": {"a": 7.893, "b": 14.963, "c": 13.527}, "sites": [["Bi", "8e", 0.0831, 0.1534, 0.2216], ["Mo", "4c", 0.25, 0.25, 0.4635], ["Mo", "8e", 0.1038, 0.6046, 0.8033], ["O", "8e", 0.0681, 0.5019, 0.7379], ["O", "8e", 0.0707, 0.1831, 0.7194], ["O", "8e", 0.1113, 0.5817, 0.9265], ["O", "8e", 0.1195, 0.1838, 0.0403], ["O", "8e", 0.124, 0.1792, 0.3847], ["O", "8e", 0.1939, 0.6529, 0.2671]], "relaxed_in": "revPBE", "starting_structure": "a calculated one from the Materials Project", "before_relaxation": {"space_group": "P2_1/c", "cell": {"a": 7.695, "b": 11.408, "c": 11.848, "beta": 114.31}, "sites": [["Bi", "4e", 0.093, 0.1293, 0.4224], ["Bi", "4e", 0.2611, 0.6328, 0.7582], ["Mo", "4e", 0.0477, 0.6154, 0.4189], ["Mo", "4e", 0.2594, 0.1318, 0.7952], ["Mo", "4e", 0.4239, 0.6484, 0.1069], ["O", "4e", 0.0471, 0.2075, 0.8012], ["O", "4e", 0.059, 0.0517, 0.2384], ["O", "4e", 0.1244, 0.2119, 0.0769], ["O", "4e", 0.1421, 0.5485, 0.5752], ["O", "4e", 0.1526, 0.0575, 0.6535], ["O", "4e", 0.22, 0.6961, 0.1464], ["O", "4e", 0.2328, 0.7074, 0.4279], ["O", "4e", 0.297, 0.5578, 0.9777], ["O", "4e", 0.3105, 0.0272, 0.9056], ["O", "4e", 0.3785, 0.2068, 0.4307], ["O", "4e", 0.4579, 0.0479, 0.2802], ["O", "4e", 0.4831, 0.1889, 0.7897]]}}, "values": {"volume_Å3_per_atom": 23.49, "density_g_per_cm3": 3.73, "formation_energy_eV_per_atom": -1.707, "band_gap_eV": 3.29, "least_direct_gap_eV": 3.31, "magnetic_order": "none"}, "notes_on_the_results": {"notes": ["Relaxed Bi₂Mo₃O₁₂: space group Pccn, 68 atoms in the primitive cell, 23.49 Å³ per atom, 3.73 g/cm³", "The crystal began in space group P2_1/c with 68 atoms in the primitive cell, and ended within 0.03 Å of this higher symmetry.", "Neighbours: Bi has 6 O at 2.19 to 2.77 Å. Mo1 and Mo2 have 4 O at 1.70 to 1.84 Å [MoO₄ tetrahedron]. O1, O4 and O5 have 1 Mo at 1.77 to 1.80 Å and 1 Bi at 2.26 to 2.51 Å (Mo–O–Bi 138 to 153°). O2 has 1 Mo at 1.84 Å and 2 Bi at 2.45 and 2.77 Å. O3 has 1 Mo at 1.70 Å. O6 has 1 Mo at 1.82 Å and 1 Bi at 2.19 Å (Mo–O–Bi 149°). The shortest Bi–Mo distance is 3.81 Å and Bi–Bi 3.91 Å.", "DFT ends in this structure from the starting structure. From a learned potential's guess it ends with 68 of the 68 atoms over 0.15 Å from their places here, by up to 3.04 Å for O, in a cell that is strained by up to 27%. That is 1789 meV higher for all 68 atoms together, though on another k-mesh.", "Formation energy: −1.707 eV per atom, from rhombohedral Bi (space group R-3m), bcc Mo (space group Im-3m) and O₂ molecules.", "Magnetism: no moments survive from a start with parallel spins.", "Band gap (revPBE): 3.29 eV, indirect, from a point near k = (0.33, 0, 0) to Γ. At their nearest, the two edges' k-points lie 0.27 Å⁻¹ apart. The least direct gap is 3.31 eV, at Γ. Spin–orbit coupling, which is left out, may narrow this gap. In our tests on 266 insulators with bismuth, pooled over methods from PBE and r²SCAN to hybrids and G₀W₀, it took 0.45 eV off the gap in the median, and up to 1.7. Here k is in the reciprocal axes of the conventional cell."]}, "run_times": {"this_calculation": ["The learned potential PET-MAD, first guess at the structure, which DFT may not use (68 atoms): 33 s on 4 vCPUs (AMD EPYC).", "revPBE single point, 3 runs (68 atoms): from 19 s to 40 s (both of those: 12 k-points, spin-polarised) on 16 vCPUs, summing to 84 s.", "revPBE relaxation, 6 runs (68 atoms): from 14 s (4 k-points, 2 steps) to 2.5 min (8 k-points, 25 steps) on 16 vCPUs, summing to 6.1 min.", "revPBE single point with band energies, 2 runs (68 atoms, 12 k-points): 82 s (bands at 73 k-points) and 85 s (bands at 21 k-points) on 16 vCPUs (Intel Xeon).", "Together these used 2.8 vCPU-hours."]}}